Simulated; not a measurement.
{"formula": "ThSn2", "space_group": "Cmcm", "property": "Mössbauer parameters", "of": {"nucleus": "119Sn"}, "method": {"name": "r²SCAN", "program": "dft", "known_error": "In our tests its isomer shifts missed 27 measured ones by 0.12 mm/s on average, and its splittings were typically a quarter off, and too large for tin(II)."}, "notes": ["The parameters are for atoms at rest. Velocities are for the γ ray of 23.87 keV. The splitting has the sign of eQVzz, for the excited level's tabulated quadrupole moment Q of −132 mb (Stone, IAEA, INDC(NDS)-0833, 2021). A site's number counts its element's sites in the structure's order.", "The isomer shift is against CaSnO₃ or SnO₂, from the density at the nucleus by a straight line that is fitted to the measured shifts of 27 sites. How well it ranks similar crystals hasn't been tested.", "Spin–orbit coupling is left out, which can move the gradients at and beside Th and Sn. In our tests it moved some heavy elements' by next to nothing, and Bi's in Bi₂Se₃ by over half.", "Where the asymmetry is near 1, the signs and Vzz's axis say little."], "values": {"sites": {"Sn1": {"isomer_shift_mm_per_s": 2.09, "quadrupole_splitting_mm_per_s": 1.79, "Vzz_1e21_V_per_m2": 18.7, "asymmetry": 0.99}, "Sn2": {"isomer_shift_mm_per_s": 2.09, "quadrupole_splitting_mm_per_s": 1.97, "Vzz_1e21_V_per_m2": -23.8, "asymmetry": 0.03, "Vzz_axis": "along b"}}, "mean_isomer_shift_mm_per_s": 2.09}, "structure": {"cell": {"a": 4.492, "b": 17.429, "c": 4.384}, "sites": [["Th", "4c", 0, 0.105, 0.25], ["Sn", "4c", 0, 0.4419, 0.25], ["Sn", "4c", 0, 0.7497, 0.25]], "relaxed_in": "r²SCAN", "starting_structure": "a measured one from the Crystallography Open Database"}, "ground_state": {"method": "r²SCAN", "program": "dft", "energy_above_hull_meV_per_atom": 0, "magnetic_order": "none"}, "notes_on_the_results": {"notes": ["At Sn1 the asymmetry is so near 1 that the quadrupole splitting and Vzz have no sign.", "By Löwdin's projections, Sn1's valence shell holds 1.38 s and 2.75 p electrons, of which the p orbital along the axis of Vzz holds 1.07 electrons, and the two across it 0.84 each on average; Sn2's valence shell holds 1.41 s and 2.65 p electrons, of which the p orbital along the axis of Vzz holds 1.07 electrons, and the two across it 0.79 each on average. These counts move charge from anions to cations, so they compare only between sites with like neighbours, and to about 0.03 electron. In our tests such counts followed large changes of a gradient, but not always those of about 10%. In a few test crystals an s electron was worth about +3.6 mm/s of shift, and a p electron −0.4."]}, "run_times": {"this_property": ["r²SCAN single point with electric field gradients, 2 runs (6 atoms): 9 s (1,188 k-points) and 20 s (2,376 k-points) on 16 vCPUs (AMD EPYC).", "r²SCAN single point (6 atoms, 512 k-points): 17 s on 4 vCPUs (AMD EPYC).", "Together these used 8.9 vCPU-minutes."]}}